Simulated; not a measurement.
{"material": "amorphous SiO₂/largely crystalline HfO₂ with an oxide layer of 50% P and 50% Yb, at 3.6×10¹⁴ cations/cm²", "family": "thinner and thicker dipole layers between amorphous silica and largely crystalline hafnia", "design": {"dopant": "P", "codopant": "Yb", "share": 50, "cations": 4}, "added_cations_1e14_per_cm2": {"P": 1.81, "Yb": 1.81}, "method": "Learned potentials made this structure. NEP89 quenched the two films, and PET-MAD relaxed them, and then, with every mass set to 25 u, melted the middle of the stack at 5000 K, held it at 3200 K for 4.5 ps, cooled it to 1400 K in 9 ps and then to 100 K, and relaxed it. r²SCAN in VASP at 420 eV (PAW, Γ point, dipole correction) then relaxed it for up to 12 steps, towards 0.12 eV/Å. Atoms tagged 0 stayed where the potentials put them, and those tagged 2 moved as one body. A threshold shift is the vacuum step of a blank, which is the same stack with a layer of HfO₂, less this stack's. The learned potential is poor for open 4f shells, so it melted Lu in place of Yb, and only the DFT relaxation tells the two apart. There Yb is trivalent, with its 4f electrons held in the core, so their levels are left out of the gap. In trials with P alone, at eight cations a cell, no chain of bonds joined the silica to the hafnia in 3 of 16 cells. The shift of such a cell is that of two separate faces with the oxide between them, and not of a bonded gate stack. Our DFT code has no PAW file of Eu, Gd or Yb with 4f in the core, so VASP calculated these cells. The undoped ones are our DFT code's. The blank's layer has as many cations as this one. What HSE06 adds to the blank is taken from a blank with eight. No cell was tested for whether bonds still join the silica to the hafnia.", "check_against_measurements": "At this dose the method failed its check. With La, Al and Y, mean shifts from the blank were 0.165 V off, where predicting no shift gives 0.166, though the three came out in the measured order. From the stack with no layer, which wasn't the check's zero, they were 0.05 V off. The measured values were interpolated or scaled from other doses, and the other elements and quantities are unchecked at this one. No measured shift was compared for P. No measured shift was compared for Yb.", "limits": "There is no silicon channel, gate metal or fixed charge, and the layer was put at the interface by hand. The potentials have no explicit long-range electrostatics. PET-MAD's energies favour large dipoles more than r²SCAN's do, so it probably exaggerates differences between layers. The slab's free faces can set its gap. The melt's height is fixed by an assumed volume for each oxide, which the added thickness mostly repeats.", "note": "This is one small glass. Its step scatters from glass to glass by 0.6 to 1.2 V, depending on the layer, so only the mean of many is a prediction. A state's shares are of its weight inside VASP's PAW spheres, and another division would give other shares.", "zero_of_the_shifts": "The blank only adds HfO₂ to HfO₂, which should shift nothing, yet its vacuum step lies 0.21 ± 0.05 V from that of the stack with no layer, for an unknown cause. So the zero of these shifts is unsure by about that much, and those from the blank were mostly more negative than the measured ones. This layer's mean shift is negative from the blank and positive from the stack with no layer, so the calculation doesn't show which way it moves a threshold.", "threshold_shift_of_all_cells_V": {"mean": -0.205, "standard_error": 0.078, "cells": 126, "mean_from_the_stack_with_no_layer": 0.014}, "r2SCAN": {"vacuum_step_hafnia_less_silica_eV": -1.28, "slab_gap_eV": 4.196, "highest_filled_state_shares": {"Si": 0.0, "O": 0.91, "Hf": 0.05, "P": 0.0, "Yb": 0.03}, "lowest_empty_state_shares": {"Si": 0.0, "O": 0.14, "Hf": 0.86, "P": 0.0, "Yb": 0.0}, "threshold_shift_V": 0.119, "largest_force_left_eV_per_angstrom": 0.438, "dopants": {"P": {"effective_coordination_number": 3.93, "oxygen_bond_angstrom": 1.53, "share_of_its_oxygens_on_Si": 0.0, "share_of_its_oxygens_on_Hf": 0.75}, "Yb": {"effective_coordination_number": 4.53, "oxygen_bond_angstrom": 2.162, "share_of_its_oxygens_on_Si": 0.38, "share_of_its_oxygens_on_Hf": 0.5}}, "Si_O_Si_bridges": 43, "oxygens_on_one_Si": 10, "O_O_bonds": 0}, "structure_from_the_learned_potentials": {"cell_angstrom": [10.5, 10.5, 28.0], "elements": "Si Si O O Si O O Si O Si Si Si O O O O Si Si O O O O Si O O O O O Si O Si O O O O O Si O Si O Si O O O O O O O O O Si O Si Si Si Si O Si O O O O O Si Si O O O O O O Si O Hf O Hf O O O O O O O O O Hf O Hf Hf O O O O O O Hf Hf O Hf Hf O O O O O O Hf Hf O Hf Hf Hf O O Hf O Hf O O Hf O Hf O O Hf Hf O Hf O O O O O O Hf O O O O Hf O Hf O O O O O O P O O Yb Yb P O O", "tags": "011000010001101000101101010110100101011010111000000101110001111011010101222121111121211212211212111121122221112122212222222212112221112211221111111111111111", "positions_angstrom": [[4.136, 7.156, 6.362], [7.748, 2.038, 12.242], [5.928, 2.972, 9.82], [8.192, 3.64, 8.68], [0.783, 10.255, 6.014], [3.46, 0.611, 9.046], [5.888, 6.121, 8.58], [4.022, 5.36, 12.504], [10.328, 5.417, 7.958], [1.398, 2.364, 6.507], [1.23, 7.497, 5.933], [6.272, 7.708, 12.782], [9.228, 1.771, 12.894], [1.045, 3.868, 6.083], [3.246, 2.535, 10.535], [9.166, 0.664, 8.879], [3.33, 0.616, 7.438], [4.938, 7.411, 8.977], [5.229, 6.42, 12.692], [4.761, 0.127, 6.899], [4.44, 1.749, 14.666], [6.564, 7.969, 14.326], [5.347, 4.935, 7.558], [1.218, 3.564, 15.818], [4.253, 4.158, 8.467], [6.62, 1.716, 13.278], [7.31, 9.97, 7.115], [10.441, 6.771, 11.981], [9.265, 7.806, 11.294], [4.71, 5.647, 6.242], [7.522, 2.984, 10.055], [0.608, 2.029, 7.888], [0.932, 1.259, 5.378], [1.143, 0.76, 10.206], [3.703, 7.352, 7.92], [4.505, 4.569, 11.199], [5.804, 9.42, 7.183], [3.939, 4.651, 16.755], [1.518, 6.838, 11.499], [8.168, 1.87, 6.733], [10.488, 1.575, 9.341], [9.794, 10.191, 6.61], [6.604, 3.133, 15.507], [7.644, 1.452, 10.724], [2.42, 5.67, 12.203], [0.265, 6.257, 5.489], [1.03, 7.616, 7.562], [5.348, 8.243, 6.115], [2.071, 10.156, 7.032], [5.714, 8.797, 8.687], [7.937, 3.423, 7.106], [7.914, 3.624, 11.589], [8.584, 0.428, 7.357], [2.746, 0.985, 10.397], [4.426, 3.532, 9.978], [3.812, 8.816, 11.522], [6.418, 3.913, 6.93], [10.377, 4.962, 6.396], [2.784, 7.264, 5.505], [4.211, 7.678, 10.39], [9.761, 9.261, 11.723], [10.213, 2.806, 10.377], [8.997, 9.821, 14.567], [0.256, 6.779, 8.727], [4.229, 5.481, 15.357], [7.676, 7.546, 11.845], [2.973, 2.084, 6.809], [9.512, 7.436, 9.644], [0.846, 8.879, 5.162], [1.424, 6.57, 9.888], [8.918, 4.305, 6.152], [6.023, 1.769, 14.827], [3.626, 0.204, 22.773], [10.246, 7.201, 21.31], [6.112, 1.952, 21.01], [8.915, 5.3, 18.523], [6.11, 5.451, 21.017], [4.654, 7.062, 19.227], [4.515, 0.085, 19.059], [7.655, 0.445, 18.752], [2.372, 6.9, 17.981], [0.473, 8.404, 14.79], [0.861, 8.95, 21.017], [10.106, 4.386, 14.119], [0.859, 5.452, 21.023], [1.886, 7.578, 16.137], [2.161, 9.281, 17.308], [2.333, 1.952, 22.402], [6.097, 0.062, 17.521], [8.875, 3.7, 22.778], [8.836, 1.957, 20.814], [2.342, 8.19, 11.985], [10.272, 0.176, 19.131], [3.588, 1.959, 20.818], [2.529, 1.541, 17.194], [10.246, 3.702, 21.307], [3.68, 2.168, 18.672], [9.6, 4.744, 16.652], [0.881, 0.47, 16.996], [8.965, 2.042, 18.669], [6.111, 8.951, 21.014], [8.725, 7.493, 15.68], [10.028, 3.732, 19.244], [3.587, 8.95, 20.821], [3.624, 3.701, 22.776], [8.833, 5.45, 20.821], [2.332, 5.45, 22.406], [3.685, 8.675, 18.573], [5.012, 8.762, 17.066], [8.962, 9.111, 18.718], [2.332, 8.95, 22.405], [10.4, 3.322, 12.371], [8.875, 0.204, 22.768], [8.873, 7.201, 22.78], [7.581, 8.95, 22.402], [9.673, 7.196, 19.049], [10.249, 0.202, 21.301], [6.434, 3.7, 22.828], [3.584, 5.45, 20.82], [7.583, 1.952, 22.398], [3.623, 7.2, 22.775], [4.999, 0.202, 21.303], [6.436, 0.203, 22.828], [1.184, 3.7, 22.834], [3.35, 5.293, 18.749], [7.581, 5.45, 22.405], [7.657, 3.536, 18.364], [6.116, 4.036, 17.181], [1.186, 0.202, 22.828], [1.183, 7.203, 22.837], [6.433, 7.202, 22.83], [1.196, 0.487, 15.042], [9.854, 1.698, 16.997], [5.357, 2.033, 17.554], [4.995, 3.701, 21.302], [8.835, 8.948, 20.82], [4.921, 3.924, 19.109], [9.988, 9.247, 16.859], [0.861, 1.953, 21.014], [4.996, 7.199, 21.304], [6.556, 0.488, 15.676], [6.682, 7.459, 16.237], [7.178, 5.922, 17.658], [2.353, 3.669, 18.939], [0.888, 5.978, 15.598], [5.804, 5.692, 15.622], [3.357, 10.396, 11.426], [1.324, 2.202, 12.912], [0.172, 4.62, 15.562], [7.387, 8.791, 17.612], [3.892, 4.623, 13.988], [2.479, 2.186, 14.836], [0.043, 0.004, 13.235], [9.58, 8.716, 15.412], [5.222, 8.906, 12.323], [3.5, 6.924, 15.264]]}, "structure_after_r2SCAN": {"cell_angstrom": [10.5, 10.5, 28.0], "elements": "Si Si O O Si O O Si O Si Si Si O O O O Si Si O O O O Si O O O O O Si O Si O O O O O Si O Si O Si O O O O O O O O O Si O Si Si Si Si O Si O O O O O Si Si O O O O O O Si O Hf O Hf O O O O O O O O O Hf O Hf Hf O O O O O O Hf Hf O Hf Hf O O O O O O Hf Hf O Hf Hf Hf O O Hf O Hf O O Hf O Hf O O Hf Hf O Hf O O O O O O Hf O O O O Hf O Hf O O O O O O P O O Yb Yb P O O", "tags": "011000010001101000101101010110100101011010111000000101110001111011010101222121111121211212211212111121122221112122212222222212112221112211221111111111111111", "positions_angstrom": [[4.136, 7.156, 6.362], [7.889, 1.825, 12.087], [5.924, 3.035, 9.911], [8.192, 3.64, 8.68], [0.783, 10.255, 6.014], [3.46, 0.611, 9.046], [5.888, 6.121, 8.58], [3.982, 5.39, 12.412], [10.328, 5.417, 7.958], [1.398, 2.364, 6.507], [1.23, 7.497, 5.933], [6.264, 7.687, 12.662], [9.375, 1.547, 12.711], [1.045, 3.868, 6.083], [3.243, 2.546, 10.521], [9.166, 0.664, 8.879], [3.33, 0.616, 7.438], [4.938, 7.411, 8.977], [5.213, 6.413, 12.61], [4.761, 0.127, 6.899], [4.676, 1.497, 14.487], [6.715, 7.849, 14.172], [5.347, 4.935, 7.558], [1.381, 3.261, 15.465], [4.253, 4.158, 8.467], [6.76, 1.364, 13.051], [7.31, 9.97, 7.115], [10.361, 6.845, 11.918], [9.19, 7.819, 11.156], [4.71, 5.647, 6.242], [7.523, 2.977, 10.041], [0.608, 2.029, 7.888], [0.932, 1.259, 5.378], [1.142, 0.7, 10.178], [3.703, 7.352, 7.92], [4.362, 4.725, 11.023], [5.804, 9.42, 7.183], [4.206, 4.324, 16.477], [1.447, 6.894, 11.499], [8.168, 1.87, 6.733], [10.499, 1.539, 9.311], [9.794, 10.191, 6.61], [6.892, 2.833, 15.227], [7.644, 1.397, 10.542], [2.389, 5.793, 12.257], [0.265, 6.257, 5.489], [1.03, 7.616, 7.562], [5.348, 8.243, 6.115], [2.071, 10.156, 7.032], [5.714, 8.797, 8.687], [7.937, 3.423, 7.106], [8.042, 3.473, 11.584], [8.584, 0.428, 7.357], [2.74, 1.001, 10.397], [4.404, 3.55, 9.959], [3.783, 8.849, 11.504], [6.418, 3.913, 6.93], [10.377, 4.962, 6.396], [2.784, 7.264, 5.505], [4.183, 7.715, 10.376], [9.684, 9.294, 11.485], [10.283, 2.812, 10.288], [9.361, 9.484, 14.339], [0.256, 6.779, 8.727], [4.445, 5.232, 15.13], [7.602, 7.55, 11.65], [2.973, 2.084, 6.809], [9.466, 7.41, 9.543], [0.846, 8.879, 5.162], [1.399, 6.563, 9.897], [8.918, 4.305, 6.152], [6.259, 1.46, 14.613], [4.0, -0.194, 22.388], [10.62, 6.804, 20.925], [6.486, 1.555, 20.625], [9.188, 4.915, 18.238], [6.484, 5.054, 20.632], [5.017, 6.658, 18.862], [4.872, -0.282, 18.722], [8.022, 0.06, 18.437], [2.677, 6.626, 17.782], [0.783, 7.947, 14.379], [1.235, 8.552, 20.632], [10.313, 4.333, 13.884], [1.233, 5.055, 20.638], [2.067, 7.328, 15.96], [2.563, 9.006, 17.032], [2.707, 1.555, 22.017], [6.452, -0.298, 17.234], [9.249, 3.303, 22.393], [9.21, 1.56, 20.429], [2.248, 8.301, 11.896], [10.655, -0.222, 18.745], [3.963, 1.562, 20.433], [2.774, 1.249, 16.858], [10.62, 3.304, 20.922], [3.999, 1.81, 18.316], [9.737, 4.332, 16.356], [1.2, 0.093, 16.665], [9.281, 1.676, 18.297], [6.485, 8.553, 20.629], [9.004, 7.109, 15.262], [10.355, 3.34, 18.87], [3.961, 8.552, 20.436], [3.998, 3.304, 22.391], [9.207, 5.053, 20.436], [2.706, 5.053, 22.021], [4.05, 8.292, 18.261], [5.417, 8.396, 16.806], [9.352, 8.725, 18.35], [2.706, 8.553, 22.02], [10.503, 3.149, 12.267], [9.249, -0.193, 22.383], [9.247, 6.804, 22.395], [7.955, 8.553, 22.017], [10.006, 6.801, 18.689], [10.623, -0.195, 20.916], [6.808, 3.303, 22.442], [3.958, 5.053, 20.435], [7.957, 1.555, 22.013], [3.998, 6.803, 22.39], [5.373, -0.195, 20.918], [6.81, -0.194, 22.442], [1.558, 3.303, 22.448], [3.629, 4.944, 18.423], [7.955, 5.053, 22.02], [7.946, 3.154, 18.074], [6.418, 3.715, 16.901], [1.56, -0.195, 22.443], [1.557, 6.806, 22.452], [6.807, 6.805, 22.445], [1.53, 0.12, 14.718], [10.123, 1.25, 16.621], [5.68, 1.67, 17.237], [5.369, 3.304, 20.917], [9.209, 8.55, 20.434], [5.228, 3.557, 18.751], [10.471, 8.692, 16.511], [1.235, 1.556, 20.629], [5.37, 6.802, 20.919], [6.842, 0.169, 15.403], [7.001, 7.122, 15.962], [7.471, 5.557, 17.372], [2.685, 3.299, 18.635], [1.093, 5.67, 15.632], [6.031, 5.42, 15.331], [3.362, 10.439, 11.443], [1.449, 1.996, 12.69], [0.367, 4.361, 15.342], [7.816, 8.472, 17.214], [3.991, 4.434, 13.76], [2.703, 1.898, 14.57], [0.288, -0.181, 12.943], [9.926, 8.285, 15.039], [5.178, 8.9, 12.335], [3.676, 6.658, 15.102]]}, "run_times": ["melt and quench of 2 cells with the learned potential PET-MAD, 64 runs (156 atoms): 1,892 to 5,159 s each on 4 vCPUs (AMD EPYC, Intel Xeon).", "r²SCAN relaxation in VASP, 128 runs (156 atoms): 728 to 9,802 s each on 16 vCPUs (AMD EPYC, Intel Xeon).", "HSE06 single point in VASP, 4 runs (156 atoms): 1,035 to 1,265 s each on 16 vCPUs (AMD EPYC, Intel Xeon)."]}